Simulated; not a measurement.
{"material": "ZnO with Mg on 33.3% of the cation sites, as a (0001) film at +3% biaxial strain", "series": ["ZnO with n Mg on cation sites, in a cell of 48 formula units, as a film at +3% strain: the number n changes", "ZnO with 16 Mg on cation sites, in a cell of 48 formula units, as a film: the strain changes"], "method": "Plane-wave PAW DFT in our DFT code, with static nuclei, in a neutral periodic cell of 48 formula units, Zn32Mg16O48. Structures were searched with the learned potential PET-MAD, which also proposed the steps, and relaxed on r²SCAN+rVV10's forces at the k-point (¼, ¼, ¼). Values in r²SCAN, PBEsol and LDA are each relaxed again in that functional, on its own lattice, and HSE06's are single points on the r²SCAN+rVV10 structures. Energies, gaps and charges are taken on four k-points that include Γ, after a search for lower electronic states, which also tries spin in the main method, and in the others if the gap is narrow. A gap is between the last filled and the first empty level there, a defect's included. The smooth cutoff is centred at 570 eV, or 510 eV in HSE06. The film is a bulk cell with no surfaces, whose plane is held at this strain from the same composition's stress-free wurtzite phase (positive is tensile). Its height is free. The cations are in one fixed quasi-random arrangement. Coordinations are Hoppe's effective ones, with their weighted bond lengths. The layered structure is the wurtzite's own cell, relaxed with each column's mean buckling held at zero, so it needn't be a minimum. Two cells' levels are lined up by the mean electrostatic potential at their O atoms. There is no vibrational, surface or interface energy.", "known_errors": ["The checks against measurements give mean differences, for r²SCAN+rVV10 unless another method is named. Our marks were set beforehand. A value's is in brackets, and changes between compositions or stresses have to be within 50% of their size, with 80% going the right way.", "The lattice constant a, against AlScN and GaScN films: 0.8% off on 13 values (mark 1%); the changes are 31% off; 9 of 9 go the right way. This met our marks.", "The ratio c/a, against AlScN, AlBN, GaScN and ZnMgO films: 0.9% off on 20 values (mark 1.5%); the changes are 33% off; 12 of 12 go the right way. This met our marks.", "The HSE06 gap, against AlScN, AlBN, AlYN and ZnMgO films: 12% off on 13 values (mark 10%); the changes are 39% off; 7 of 8 go the right way. This missed our marks.", "The dopant's share past which rock salt is lower than wurtzite, against where it first appears in films: 33% off on 4 values (mark 25%). This missed our marks. It's 49% against 35 to 40% in AlScN, 37% against 58% in ZnMgO, and 19% against 30% in AlCrN.", "Other dopants weren't checked, nor the effects of vacancies or strain.", "VASP's r²SCAN+rVV10 differs by 1% on 7 energies (of 339 meV per formula unit on average).", "In undoped crystals, on 33 energies (of 350 meV per formula unit on average), the differences from the RPA are 3% for r²SCAN+rVV10, 5% for r²SCAN, 9% for PBEsol, 6% for LDA and 4% for HSE06.", "A doped cell's stress-free phases are searched twice, the second time harder. So a lower form may remain.", "Another quasi-random arrangement of the dopants changed 36 energies between phases by 5% on average, and 27 meV per formula unit at most."], "energy_over_the_wurtzite_phase_meV_per_formula_unit": {"layered hexagonal (held flat)": {"r²SCAN+rVV10": 54.7, "r²SCAN": 62.8, "PBEsol": 64.0, "LDA": 63.2, "HSE06": 91.6, "methods_agree_on_the_sign": "yes"}}, "lowest_of_these": {"r²SCAN+rVV10": "wurtzite", "r²SCAN": "wurtzite", "PBEsol": "wurtzite", "LDA": "wurtzite", "HSE06": "wurtzite"}, "changes": {"from": "ZnO with Mg on 33.3% of the cation sites, as a (0001) film at 0% biaxial strain", "the layered hexagonal (held flat) phase's energy over the wurtzite phase's, in meV per formula unit": {"r²SCAN+rVV10": -146.4, "r²SCAN": -141.3, "PBEsol": -134.7, "LDA": -148.0, "HSE06": -145.5, "methods_agree_on_the_sign": "yes"}, "the wurtzite phase's gap, in eV": {"r²SCAN+rVV10": 0.02, "r²SCAN": 0.0, "PBEsol": 0.0, "LDA": 0.02, "HSE06": -0.06, "methods_agree_on_the_sign": "too close to tell"}, "the wurtzite phase's last filled and first empty levels, in eV": {"HSE06": [-0.06, -0.11]}}, "phases": {"wurtzite": {"search": "PET-MAD relaxed 17 starts, of which 17 kept this phase, and r²SCAN+rVV10 refined 1.", "r²SCAN+rVV10": {"a_A": 3.336, "c_A": 4.951, "c_over_a": 1.484, "mean_u": 0.4033, "least_and_most_buckling_of_a_column_A": [0.48, 0.48], "volume_per_cation_site_A3": 23.86, "by_element": {"Zn": {"coordination": 4.0, "bond_A": 1.99, "bader_charge_e": 1.28}, "Mg": {"coordination": 4.0, "bond_A": 1.983, "bader_charge_e": 1.74}, "O": {"coordination": 4.0, "bond_A": 1.988, "bader_charge_e": -1.43}}, "mean_stress_in_the_plane_GPa": 5.2}, "r²SCAN": {"a_A": 3.344, "c_A": 4.98}, "PBEsol": {"a_A": 3.342, "c_A": 4.984}, "LDA": {"a_A": 3.301, "c_A": 4.917}, "gap_eV": {"r²SCAN+rVV10": 2.05, "r²SCAN": 2.07, "PBEsol": 1.48, "LDA": 1.61, "HSE06": 3.28}}, "layered hexagonal (held flat)": {"r²SCAN+rVV10": {"a_A": 3.336, "c_A": 4.492, "c_over_a": 1.346, "mean_u": 0.5, "least_and_most_buckling_of_a_column_A": [0.0, 0.0], "volume_per_cation_site_A3": 21.64, "by_element": {"Zn": {"coordination": 3.9, "bond_A": 1.969, "bader_charge_e": 1.3}, "Mg": {"coordination": 4.4, "bond_A": 1.981, "bader_charge_e": 1.74}, "O": {"coordination": 4.1, "bond_A": 1.974, "bader_charge_e": -1.45}}, "mean_stress_in_the_plane_GPa": -9.4}, "r²SCAN": {"a_A": 3.344, "c_A": 4.514}, "PBEsol": {"a_A": 3.342, "c_A": 4.529}, "LDA": {"a_A": 3.301, "c_A": 4.462}, "gap_eV": {"r²SCAN+rVV10": 2.22, "r²SCAN": 2.26, "PBEsol": 1.66, "LDA": 1.8, "HSE06": 3.5}, "last_filled_and_first_empty_levels'_shifts_from_the_wurtzite_phase_eV": {"HSE06": [0.22, 0.44]}}}, "r²SCAN+rVV10_structure_of_the_wurtzite_phase": {"cell_A": [[10.008, 0.0, 0.0], [0.0, 11.556, 0.0], [0.0, 0.0, 9.902]], "fractional_positions": {"Zn": "0.9999 0.0001 0.9986; 0.1695 0.2476 0.9997; 0.9997 0.1658 0.2489; 0.0002 0.0003 0.4990; 0.1646 0.2527 0.4996; 0.0000 0.1684 0.7494; 0.1705 0.4166 0.7532; 0.9980 0.6650 0.2502; 0.1650 0.9165 0.2505; 0.9994 0.4982 0.5029; 0.0011 0.6674 0.7500; 0.1665 0.9167 0.7508; 0.3336 0.1677 0.2539; 0.5019 0.4156 0.2536; 0.5020 0.2495 0.5024; 0.3371 0.5004 0.0042; 0.4988 0.7514 0.0000; 0.5021 0.9167 0.2503; 0.5005 0.7493 0.5003; 0.4985 0.9153 0.7505; 0.8320 0.2483 0.0002; 0.6667 0.1652 0.2499; 0.6670 0.9987 0.5020; 0.8331 0.2504 0.4991; 0.6669 0.1678 0.7505; 0.8321 0.4166 0.7527; 0.6634 0.4994 0.0007; 0.8331 0.9153 0.2502; 0.6698 0.5010 0.5000; 0.8321 0.7487 0.5017; 0.6663 0.6669 0.7526; 0.8351 0.9182 0.7496", "Mg": "0.1651 0.4164 0.2462; 0.0001 0.5007 0.9962; 0.1646 0.7506 0.0010; 0.1644 0.7506 0.4994; 0.3322 0.0008 0.0017; 0.4992 0.2511 0.9987; 0.3328 0.9990 0.4982; 0.3326 0.1659 0.7473; 0.5001 0.4181 0.7465; 0.3344 0.6685 0.2506; 0.3318 0.5001 0.4973; 0.3330 0.6656 0.7510; 0.6678 0.0000 0.9969; 0.8331 0.4166 0.2471; 0.8355 0.7508 0.9971; 0.6668 0.6676 0.2472", "O": "0.9992 0.9995 0.2008; 0.1671 0.2490 0.2018; 0.9997 0.1669 0.4510; 0.1654 0.4176 0.4469; 0.0008 0.0014 0.7008; 0.1667 0.2511 0.7014; 0.0003 0.1672 0.9510; 0.1689 0.4167 0.9565; 0.9992 0.4994 0.1965; 0.1663 0.7493 0.2021; 0.9987 0.6653 0.4529; 0.1662 0.9165 0.4517; 0.0009 0.4989 0.7063; 0.1676 0.7500 0.7006; 0.0006 0.6669 0.9510; 0.1671 0.9166 0.9526; 0.3334 0.0006 0.2034; 0.4998 0.2500 0.1997; 0.3333 0.1672 0.4565; 0.5010 0.4167 0.4567; 0.3329 0.9995 0.6992; 0.4996 0.2506 0.7049; 0.3347 0.1656 0.9477; 0.4992 0.4168 0.9471; 0.3344 0.5005 0.2075; 0.5000 0.7506 0.2018; 0.3318 0.6674 0.4516; 0.5004 0.9165 0.4522; 0.3335 0.5007 0.6977; 0.4997 0.7487 0.7024; 0.3316 0.6670 0.9524; 0.4989 0.9179 0.9521; 0.6674 0.9995 0.1977; 0.8330 0.2494 0.2021; 0.6667 0.1653 0.4517; 0.8340 0.4164 0.4479; 0.6663 0.0000 0.7045; 0.8330 0.2509 0.7007; 0.6654 0.1667 0.9520; 0.8322 0.4164 0.9549; 0.6661 0.5002 0.2025; 0.8334 0.7498 0.1976; 0.6667 0.6668 0.4478; 0.8333 0.9157 0.4522; 0.6678 0.5011 0.7017; 0.8331 0.7503 0.7043; 0.6668 0.6673 0.9552; 0.8339 0.9169 0.9506"}}, "run_times": ["one phase's search with PET-MAD, and its r²SCAN+rVV10 relaxations in our DFT code (96 atoms): 125 s on 4 vCPUs (AMD EPYC).", "one phase's search with PET-MAD, and its r²SCAN+rVV10 relaxations in our DFT code (96 atoms): 111 s on 8 vCPUs (AMD EPYC).", "one phase's r²SCAN+rVV10 relaxations in our DFT code as a clamped film, with starts and steps from PET-MAD (96 atoms): 115 s on 8 vCPUs (AMD EPYC).", "one route's r²SCAN+rVV10 relaxations and elastic bands in our DFT code, with starts and steps from PET-MAD (96 atoms): 1,138 s on 8 vCPUs (Intel Xeon).", "r²SCAN+rVV10 single points in our DFT code, with a search for lower electronic states and Bader charges (96 atoms): 486 s on 16 vCPUs (Intel Xeon).", "the phases, bands and saddle relaxed again in r²SCAN, in our DFT code, with steps from PET-MAD (96 atoms): 609 s on 8 vCPUs (AMD EPYC).", "r²SCAN single points in our DFT code, with a search for lower electronic states (96 atoms): 142 s on 8 vCPUs (Intel Xeon).", "the phases, bands and saddle relaxed again in PBEsol, in our DFT code, with steps from PET-MAD (96 atoms): 329 s on 8 vCPUs (AMD EPYC).", "PBEsol single points in our DFT code, with a search for lower electronic states (96 atoms): 98 s on 8 vCPUs (Intel Xeon).", "the phases, bands and saddle relaxed again in LDA, in our DFT code, with steps from PET-MAD (96 atoms): 595 s on 8 vCPUs (AMD EPYC).", "LDA single points in our DFT code, with a search for lower electronic states (96 atoms): 108 s on 8 vCPUs (Intel Xeon).", "HSE06 single points in our DFT code, with a search for lower electronic states (96 atoms): 781 s on 16 vCPUs (AMD EPYC)."]}